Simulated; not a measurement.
{"formula": "Sn4AsSe6", "space_group": "Cc", "property": "Mössbauer parameters", "of": {"nucleus": "119Sn"}, "method": {"name": "r²SCAN+rVV10", "program": "dft", "known_error": "In our tests its isomer shifts missed 27 measured ones by 0.12 mm/s on average, and its splittings were typically a quarter off, and too large for tin(II)."}, "notes": ["The parameters are for atoms at rest. Velocities are for the γ ray of 23.87 keV. The splitting has the sign of eQVzz, for the excited level's tabulated quadrupole moment Q of −132 mb (Stone, IAEA, INDC(NDS)-0833, 2021). A site's number counts its element's sites in the structure's order.", "The isomer shift is against CaSnO₃ or SnO₂, from the density at the nucleus by a straight line that is fitted to the measured shifts of 27 sites. How well it ranks similar crystals hasn't been tested.", "Spin–orbit coupling is left out, which can move the gradients at and beside Sn. In our tests it moved some heavy elements' by next to nothing, and Bi's in Bi₂Se₃ by over half.", "Where the asymmetry is near 1, the signs and Vzz's axis say little."], "values": {"sites": {"Sn1": {"isomer_shift_mm_per_s": 3.15, "quadrupole_splitting_mm_per_s": 1.18, "Vzz_1e21_V_per_m2": -12.9, "asymmetry": 0.78, "Vzz_axis": "at 34° to its shortest bond (to Se)"}, "Sn2": {"isomer_shift_mm_per_s": 3.63, "quadrupole_splitting_mm_per_s": -0.39, "Vzz_1e21_V_per_m2": 4.2, "asymmetry": 0.87, "Vzz_axis": "at 67° to its shortest bond (to Se)"}, "Sn3": {"isomer_shift_mm_per_s": 3.05, "quadrupole_splitting_mm_per_s": 0.41, "Vzz_1e21_V_per_m2": -4.71, "asymmetry": 0.57, "Vzz_axis": "at 19° to its shortest bond (to Se)"}, "Sn4": {"isomer_shift_mm_per_s": 3.4, "quadrupole_splitting_mm_per_s": 0.86, "Vzz_1e21_V_per_m2": -10.1, "asymmetry": 0.42, "Vzz_axis": "at 38° to its shortest bond (to Se)"}}, "mean_isomer_shift_mm_per_s": 3.31}, "structure": {"cell": {"a": 16.927, "b": 6.718, "c": 13.67, "beta": 126.85}, "sites": [["Sn", "4a", 0, 0.1215, 0], ["Sn", "4a", 0.0481, 0.3327, 0.3282], ["Sn", "4a", 0.1957, 0.1735, 0.7788], ["Sn", "4a", 0.36, 0.2524, 0.1852], ["As", "4a", 0.2679, 0.2336, 0.5324], ["Se", "4a", 0.0511, 0.2699, 0.5395], ["Se", "4a", 0.0673, 0.2433, 0.8527], ["Se", "4a", 0.1607, 0.2166, 0.2215], ["Se", "4a", 0.337, 0.4813, 1.0058], ["Se", "4a", 0.3475, 0.2573, 0.7484], ["Se", "4a", 0.378, -0.0017, 0.037]], "relaxed_in": "r²SCAN+rVV10", "starting_structure": "a calculated one from the Alexandria database"}, "ground_state": {"method": "r²SCAN+rVV10", "program": "dft", "energy_above_hull_meV_per_atom": 151, "magnetic_order": "none"}, "notes_on_the_results": {"notes": ["By Löwdin's projections, Sn1's valence shell holds 1.75 s and 1.87 p electrons, of which the p orbital along the axis of Vzz holds 0.70 electrons, and the two across it 0.59 each on average; Sn3's valence shell holds 1.71 s and 1.85 p electrons, of which the p orbital along the axis of Vzz holds 0.63 electrons, and the two across it 0.61 each on average; Sn4's valence shell holds 1.84 s and 1.80 p electrons, of which the p orbital along the axis of Vzz holds 0.69 electrons, and the two across it 0.56 each on average. These counts move charge from anions to cations, so they compare only between sites with like neighbours, and to about 0.03 electron. In our tests an imbalance of under 0.2 electron followed the gradient poorly. In a few test crystals an s electron was worth about +3.6 mm/s of shift, and a p electron −0.4.", "The remaining notes are on the crystal's structure and ground state.", "The ground state's Fermi level lies about 0.3 eV below a gap of about 0.6 eV, with 2 holes between them for every 22 atoms."]}, "run_times": {"this_property": ["r²SCAN+rVV10 single point with electric field gradients, 2 runs (22 atoms): 97 s (180 k-points) and 2.3 min (320 k-points) on 16 vCPUs (Intel Xeon).", "r²SCAN+rVV10 single point (22 atoms, 180 k-points): 2.8 min on 16 vCPUs (Intel Xeon).", "Together these used 1.8 vCPU-hours."]}}